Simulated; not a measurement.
{"formula": "RbMo3Se3", "space_group": "P6_3/m", "property": "Bader charges", "method": {"name": "r²SCAN, with Bader's analysis of the density", "program": "our DFT code", "known_error": "In our tests on over 100 crystals, our DFT code's and VASP's mean charges of an element differed by 0.01 e in the median, and by about 0.3 e at most, in perchlorates, where our DFT code's match a calculation with all the electrons."}, "notes": ["A Bader charge is not an oxidation state: in a salt it's usually smaller, and in an alloy it also counts how the atoms share the space.", "Our own script averages the atoms' charges, and gives any maximum of the density on a bond between two like atoms of a non-metal or metalloid to those atoms.", "Electrons between the atoms, as in an electride, count as an atom's unless the density has a maximum there."], "caution": "The crystal's structure or ground state is in some doubt; see the notes after the results.", "structure": {"cell": {"a": 9.424, "c": 4.493}, "sites": [["Rb", "2c", "1/3", "2/3", 0.25], ["Mo", "6h", 0.0277, 0.1734, 0.25], ["Se", "6h", 0.3471, 0.2907, 0.25]], "relaxed_in": "r²SCAN", "starting_structure": "a calculated one from the Materials Project"}, "values": {"mean_charges_e": {"Rb": 0.83, "Mo": 0.65, "Se": -0.92}, "mean_basin_volumes_Å3": {"Rb": 28.3, "Mo": 14.7, "Se": 33.5}}, "ground_state": {"method": "r²SCAN", "program": "our DFT code", "energy_above_hull_meV_per_atom": 0, "magnetic_order": "none"}, "notes_on_the_results": {"notes": ["The remaining notes are on the crystal's structure and ground state.", "The ground state's bands, in r²SCAN, touch or overlap only slightly, and that functional can close a real gap."]}, "run_times": {"this_property": ["Our DFT code, r²SCAN single point with Bader charges (14 atoms, 297 k-points): 10 s on 16 vCPUs (AMD EPYC)."]}}